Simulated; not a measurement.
{"formula": "Ca3Au4In2Ga2", "space_group": "P-3m1", "property": "Mössbauer parameters", "of": {"nucleus": "197Au"}, "method": {"name": "r²SCAN", "program": "dft", "known_error": "Those of linear gold(I) were 11 to 38% too small, and those of square-planar gold(III) up to 1.9 mm/s off, most of all where the measured one is near zero."}, "notes": ["Spin–orbit coupling is left out, which can move the gradients at and beside Au and In. In our tests it moved some heavy elements' by next to nothing, and Bi's in Bi₂Se₃ by over half.", "The line was fitted to shifts from −1.47 to +2.45 mm/s, so one outside that range may be further off."], "caution": "Some of these results are doubtful; see the notes after them.", "structure": {"cell": {"a": 4.614, "c": 13.594}, "sites": [["Ca", "1a", 0, 0, 0], ["Ca", "2c", 0, 0, 0.2637], ["Au", "2d", "1/3", "2/3", 0.1312], ["Au", "2d", "1/3", "2/3", 0.6365], ["In", "2d", "1/3", "2/3", 0.4308], ["Ga", "2d", "1/3", "2/3", 0.8547]], "relaxed_in": "r²SCAN", "starting_structure": "a calculated one from the Alexandria database"}, "values": {"sites": {"Au1": {"isomer_shift_mm_per_s": null, "quadrupole_splitting_mm_per_s": 3.93, "Vzz_1e21_V_per_m2": 37.1, "asymmetry": 0, "Vzz_axis": "along c"}, "Au2": {"isomer_shift_mm_per_s": null, "quadrupole_splitting_mm_per_s": -0.15}}}, "ground_state": {"method": "r²SCAN", "program": "dft", "energy_above_hull_meV_per_atom": 35, "magnetic_order": "none"}, "notes_on_the_results": {"notes": ["The parameters are for atoms at rest. Velocities are for the γ ray of 77.3 keV. The splitting has the sign of eQVzz, for the ground level's tabulated quadrupole moment Q of +547 mb (Stone, IAEA, INDC(NDS)-0833, 2021). A site's number counts its element's sites in the structure's order.", "At Au1 the isomer shift comes out as +4.96 mm/s.", "At Au2 the isomer shift comes out as +5.56 mm/s.", "At Au2, a coarser mesh of k-points changes the quadrupole splitting by 0.09 mm/s.", "So its gradient, in 10²¹ V/m², isn't given as a value: Vzz = −1.46 along c (along its bonds to Ga and In) and η = 0.", "By Löwdin's projections in the DFT code, Au1's d orbitals hold 9.62 electrons, and dxy + dx²−y² − (dxz + dyz)/2 − dz² is −0.08, with z along the axis of Vzz; Au2's d orbitals hold 9.63 electrons, and dxy + dx²−y² − (dxz + dyz)/2 − dz² is +0.03, with z along the axis of Vzz. These counts move charge from anions to cations, so they compare only between sites with like neighbours, and to about 0.03 electron. A positive imbalance makes Vzz more positive, but uneven p orbitals, which aren't counted, often outweigh it.", "The isomer shift is against a source in Pt, from the density at the nucleus by a straight line that is fitted to the measured shifts of 12 sites. It misses those by nearly a fifth of their range, so the shift isn't given as a value."]}, "run_times": {"this_property": ["r²SCAN single point with electric field gradients (11 atoms, 960 k-points): 47 s on 4 vCPUs (Intel Xeon).", "r²SCAN single point with electric field gradients on a coarser k-mesh as a check (11 atoms, 450 k-points): 51 s on 4 vCPUs (Intel Xeon).", "r²SCAN single point (11 atoms, 432 k-points): 35 s on 4 vCPUs (AMD EPYC).", "Together these used 8.9 vCPU-minutes."]}}